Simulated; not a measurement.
{"formula": "Mn3FeAs2", "space_group": "Ibam", "property": "relaxed structure and formation energy", "method": {"name": "r²SCAN", "program": "dft", "known_error": "On magnetic metals in our tests, it missed measured formation enthalpies by 0.08 eV per atom and volumes by 2% on average. Its competing phases and elements may have used any of our builds. Put on one zero, their energies agreed within 0.13 meV per atom in nine of ten, but about one magnetic run in fifty ended in another state."}, "notes": ["A learned potential took the relaxation's first steps, and DFT finished it. No distortion of lower symmetry was looked for, except any that an order of spins or orbitals brings, so the crystal may be unstable against one.", "The hull is built from a list of measured and predicted phases of these elements, in the same method. Most of those were relaxed by a learned potential and then loosely by DFT, which in a few left the potential's cell as it was.", "In our tests the cohesive energies of 22 transition metals missed by 0.4 eV per atom on average, and a compound carries its elements' errors in proportion.", "The states at the Fermi level are averaged over about 0.1 eV.", "A label such as Mn1 counts that element's sites, in the structure's order.", "Our list of phases has no other structure of this formula, so none was compared.", "r²SCAN puts the magnetic metals Cr, Fe and Co too low in energy beside many of their compounds, so one that has been made can seem unstable, most of all where that element is among its competing phases. In our tests, the formation energies of CoSb, Co₂P, Zr₂Co, HfCo₂, FeGe, FeSi and Cr₃Si lay about 0.1 to 0.2 eV per atom above measured ones, but those of Pt's alloys with Cr or Fe (CrPt₃, FePt, FePt₃ and Fe₃Pt) lay about as far below.", "r²SCAN can give a metal moments that are too large, or that the real one lacks, and can choose the wrong order.", "r²SCAN's large moments on Mn made several metals' volumes over 5% too large in our tests."], "values": {"formation_energy_eV_per_atom": -0.343, "energy_above_hull_meV_per_atom": 16, "cohesive_energy_eV_per_atom": 3.69, "band_gap_eV": 0.0, "states_at_fermi_level_per_eV_per_atom": 0.31, "unenhanced_sommerfeld_coefficient_mJ_per_K2_per_mol_of_atoms": 0.73, "density_g_per_cm3": 6.81, "volume_Å3_per_atom": 15.06, "magnetic_order": "antiferromagnetic", "kind_of_order_is_decided_in_this_method": true, "net_moment_μB_per_formula_unit": 0.0, "dimensions_of_bonding": 3, "is_polar": false, "nearest_neighbours_Å": {"Fe–As": 2.53, "Mn–As": 2.54}, "neighbours": {"Mn1": "4 As at 2.56 Å, 2 Fe at 2.67 Å and 6 Mn (2 at 2.67 and 4 at 2.82 Å) [MnAs₄ tetrahedron, angles 96 to 117°]", "Mn2": "5 As at 2.54 to 2.71 Å, 2 Mn at 2.82 Å and 2 Fe at 2.84 Å", "Fe": "4 As at 2.53 Å, 6 Mn (2 at 2.67 and 4 at 2.84 Å) and 2 Fe at 2.67 Å [FeAs₄ tetrahedron, angles 95 to 118°]", "As": "2 Fe at 2.53 Å and 7 Mn at 2.54 to 2.71 Å"}, "lowest_mixture_of_other_formulas": [{"formula": "Mn3As2", "space_group": "Ibam", "share_of_atoms": 0.833, "formation_energy_eV_per_atom": -0.43, "structure_is_from": "our own calculations"}, {"formula": "Fe", "share_of_atoms": 0.167}], "energy_above_that_mixture_meV_per_atom": 16}, "structure": {"cell": {"a": 5.33, "b": 12.716, "c": 5.331}, "sites": [["Mn", "4a", 0, 0, 0.25], ["Mn", "8j", 0.2526, 0.3341, 0], ["Fe", "4b", 0.5, 0, 0.25], ["As", "8j", 0.2562, 0.1343, 0]], "relaxed_in": "r²SCAN", "before_relaxation": {"source": "a calculated one from the Alexandria database", "space_group": "Ibam", "cell": {"a": 5.045, "b": 12.557, "c": 5.066}, "sites": [["Mn", "4a", 0, 0, 0.25], ["Mn", "8j", 0.2493, 0.3261, 0], ["Fe", "4b", 0.5, 0, 0.25], ["As", "8j", 0.248, 0.1327, 0]]}}, "notes_on_the_results": {"notes": ["Through its 4 As, Mn1 shares edges with 6 Mn and 2 Fe, and corners with 12 Mn (Mn–As–Mn 127 to 132°) and 4 Fe. Through its 5 As, Mn2 shares edges with 10 Mn and 2 Fe, and corners with 10 Mn (Mn–As–Mn 127 to 163°) and 6 Fe. Through its 4 As, Fe shares edges with 6 Mn and 2 Fe, and corners with 16 Mn.", "The formation energy is relative to antiferromagnetic δ-Mn (lower in r²SCAN than its usual form), ferromagnetic bcc Fe and black As (not its usual form)."]}, "run_times": {"relaxation_and_ground_state": ["The learned potential PET-OMat, first guess at the structure, which DFT may not use (12 atoms): 10 s on 4 vCPUs (AMD EPYC).", "r²SCAN single point, 15 runs (12 atoms, spin-polarised): from 22 s (64 k-points) to 79 s (200 k-points, light settings) on 4 vCPUs (Intel Xeon), summing to 14 min.", "r²SCAN single point, 36 runs (spin-polarised): from 10 s to 28 s (both of those: 12 atoms, 200 k-points, light settings) on 16 vCPUs (AMD EPYC), summing to 8.8 min.", "r²SCAN relaxation, 4 runs (spin-polarised): from 18 s (12 atoms, 200 k-points, 6 steps) to 38 s (12 atoms, 200 k-points, 7 steps) on 16 vCPUs (AMD EPYC), summing to 2.0 min.", "r²SCAN single point with band energies (24 atoms, 252 k-points, bands at 133 k-points, spin-polarised): 58 s on 16 vCPUs (AMD EPYC).", "Together these used 4.1 vCPU-hours."]}}